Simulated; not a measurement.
{"formula": "CaV2O6", "space_group": "C2/m", "property": "relaxed structure and ground state", "method": {"name": "LDA", "program": "dft", "in_general": "The crystal is relaxed with density functional theory in a plane-wave PAW code, using LDA, the local density approximation, with spin. DFT starts from a learned potential's guess (PET-MAD or PET-OMat) where that lies near the starting structure, and from the starting structure too where the guess goes far. A few collinear magnetic orders are tried wherever a moment survives, and the relaxation keeps the starting symmetry unless such an order lowers it. All this is at 0 K, for perfectly ordered crystals, without zero-point energy, spin–orbit coupling, a Hubbard U or long-range dispersion forces.", "caveats": ["Its PAW files were made for PBE, and in tests two programs' LDA formation energies typically differed by 0.01 eV per atom, and by 0.02 in oxides."]}, "values": {"volume_Å3_per_atom": 13.11, "density_g_per_cm3": 3.35, "formation_energy_eV_per_atom": -2.882, "band_gap_eV": 2.78, "least_direct_gap_eV": 2.78, "magnetic_order": "none"}, "structure": {"cell": {"a": 9.674, "b": 3.586, "c": 7.036, "beta": 104.79}, "sites": [["Ca", "2a", 0, 0, 0], ["V", "4i", 0.228, 0, 0.6682], ["O", "4i", 0.0737, 0, 0.7181], ["O", "4i", 0.2553, 0, 0.3998], ["O", "4i", 0.3541, 0, 0.8801]], "relaxed_in": "LDA", "starting_structure": "a calculated one from the Materials Project", "before_relaxation": {"space_group": "C2/m", "cell": {"a": 10.053, "b": 3.643, "c": 7.138, "beta": 104.05}, "sites": [["Ca", "2a", 0, 0, 0], ["V", "4i", 0.2327, 0, 0.6695], ["O", "4i", 0.0832, 0, 0.723], ["O", "4i", 0.2498, 0, 0.3978], ["O", "4i", 0.3567, 0, 0.8769]]}}, "notes_on_the_results": {"notes": ["Relaxed CaV₂O₆: space group C2/m, 9 atoms in the primitive cell, 13.11 Å³ per atom, 3.35 g/cm³", "Neighbours: Ca has 6 O (2 at 2.27 and 4 at 2.30 Å) [CaO₆ octahedron, angles 78 to 102°]. V has 5 O (2 at 1.62 to 1.67 and 3 at 1.87 to 1.97 Å, the nearest two 108° apart). O1 has 1 V at 1.62 Å and 1 Ca at 2.27 Å. O2 has 3 V (2 at 1.87 and 1 at 1.97 Å). O3 has 1 V at 1.67 Å and 2 Ca at 2.30 Å. The shortest V–V distance is 3.08 Å, Ca–V 3.53 Å and Ca–Ca 3.59 Å.", "DFT ends in this structure both from the starting structure and from a learned potential's guess.", "Formation energy: −2.882 eV per atom, from fcc Ca (space group Fm-3m), bcc V (space group Im-3m) and O₂ molecules.", "Magnetism: no moments survive from a start with parallel spins.", "Band gap (LDA): 2.78 eV, direct, at the zone-boundary point k = (1, 0, 0). Here k is in the reciprocal axes of the conventional cell."]}, "run_times": {"this_calculation": ["LDA single point, 3 runs (9 atoms): from 7 s (384 k-points) to 14 s (80 k-points, spin-polarised) on 4 vCPUs, summing to 34 s.", "LDA relaxation, 3 runs (9 atoms): from 4 s (100 k-points, 2 steps) to 7 s (80 k-points, 10 steps) on 4 vCPUs (AMD EPYC), summing to 16 s.", "LDA single point with band energies, 2 runs (9 atoms, 100 k-points): 9 s (bands at 5 k-points) and 18 s (bands at 154 k-points) on 4 vCPUs (Intel Xeon).", "Together these used 5.1 vCPU-minutes."]}}